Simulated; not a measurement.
{"material": "amorphous SiO₂/largely crystalline HfO₂ with an oxide layer of 75% Y and 25% W", "family": "dipole layers between amorphous silica and largely crystalline hafnia", "design": {"dopant": "Y", "codopant": "W", "share": 25}, "added_cations_1e14_per_cm2": {"W": 1.81, "Y": 5.44}, "method": "Learned potentials made this structure. NEP89 quenched the two films, and PET-MAD relaxed them, and then, with every mass set to 25 u, melted the middle of the stack at 5000 K, held it at 3200 K for 4.5 ps, cooled it to 1400 K in 9 ps and then to 100 K, and relaxed it. r²SCAN at 500 eV (PAW, Γ point, dipole correction) then relaxed it for up to 12 steps, towards 0.12 eV/Å. Atoms tagged 0 stayed where the potentials put them, and those tagged 2 moved as one body. The undoped stacks' and crystalline oxides' values were calculated beforehand in the DFT code, with the same PAW files. A threshold shift is the vacuum step of a blank, which is the same stack with a layer of HfO₂, less this stack's.", "check_against_measurements": "This method missed its check: for six elements, differences between mean shifts were 0.32 V off, where 0.25 was allowed and predicting no change gives 0.44. That supports a large change's direction, and not its size. The other quantities are unchecked. No measured shift was compared for W. Measured with Y alone, in other stacks: −0.14 V for 0.1 nm of its oxide, and −0.22 V for 0.7 nm (Zheng et al., IEEE Transactions on Electron Devices, 2022).", "limits": "There is no silicon channel, gate metal or fixed charge, and the layer was put at the interface by hand. The potentials have no explicit long-range electrostatics. PET-MAD's energies favour large dipoles more than r²SCAN's do, so it probably exaggerates differences between layers. The slab's free faces can set its gap. The melt's height is fixed by an assumed volume for each oxide, which the added thickness mostly repeats.", "note": "This is one small glass. Its step scatters from glass to glass by 0.6 to 1.2 V, depending on the layer, so only the mean of many is a prediction. A state's shares are as the DFT code divides it among the atoms, and another division would give other shares.", "zero_of_the_shifts": "The blank only adds HfO₂ to HfO₂, which should shift nothing, yet its vacuum step lies 0.26 ± 0.05 V from that of the stack with no layer, for an unknown cause. So the zero of these shifts is unsure by about that much, and those from the blank were mostly more negative than the measured ones.", "threshold_shift_of_all_cells_V": {"mean": -0.401, "standard_error": 0.072, "cells": 128, "mean_from_the_stack_with_no_layer": -0.137}, "r2SCAN": {"vacuum_step_hafnia_less_silica_eV": -1.223, "slab_gap_eV": 3.417, "highest_filled_state_shares": {"O": 0.94, "Si": 0.02, "Hf": 0.0, "W": 0.0, "Y": 0.03}, "lowest_empty_state_shares": {"O": 0.39, "Si": 0.01, "Hf": 0.08, "W": 0.52, "Y": 0.0}, "threshold_shift_V": -0.347, "largest_force_left_eV_per_angstrom": 0.404, "dopants": {"W": {"effective_coordination_number": 4.22, "oxygen_bond_angstrom": 1.811, "share_of_its_oxygens_on_Si": 0.11, "share_of_its_oxygens_on_Hf": 0.67}, "Y": {"effective_coordination_number": 4.8, "oxygen_bond_angstrom": 2.237, "share_of_its_oxygens_on_Si": 0.54, "share_of_its_oxygens_on_Hf": 0.5}}, "Si_O_Si_bridges": 40, "oxygens_on_one_Si": 16, "O_O_bonds": 0}, "structure_from_the_learned_potentials": {"cell_angstrom": [10.5, 10.5, 30.0], "elements": "O Si Si O O Si Si O O Si O O O O O O Si Si O O O O O Si O O O O O Si O O Si Si Si O O O O O Si O Si O O Si O Si O O O O O O Si Si Si O Si O Si O O O O O Si Si Si O O O O O O O Hf O O Hf Hf O Hf O Hf O O Hf O O O Hf O O Hf O Hf O O Hf O O O O Hf O O O Hf Hf O O O Hf O Hf O Hf O O O Hf O Hf O Hf O O O Hf O O Hf O O Hf O Hf O O O Hf O O W O O O O O Y O O O Y Y O Y O O Y O W O O O Y", "tags": "01110110100100100000110011110000010110001101001101000110001101001101100012212112121121211212222111121122221221122221211121122112121112212211212211111111111111111111111", "positions_angstrom": [[3.617, 1.126, 7.577], [8.588, 2.947, 13.47], [7.709, 0.301, 12.149], [8.048, 0.695, 10.602], [2.63, 7.328, 5.75], [5.392, 6.153, 12.729], [2.67, 3.527, 14.095], [6.095, 4.151, 5.987], [8.448, 9.391, 12.669], [1.507, 3.139, 6.373], [9.418, 0.23, 6.204], [1.904, 8.296, 10.119], [2.141, 4.634, 6.134], [0.182, 6.115, 6.196], [6.33, 3.133, 10.34], [10.441, 2.784, 6.041], [6.279, 2.517, 6.178], [1.749, 6.162, 6.526], [7.219, 9.412, 7.056], [8.988, 1.961, 8.127], [6.097, 0.079, 12.278], [8.193, 1.355, 13.319], [2.459, 2.173, 5.476], [8.832, 9.543, 7.157], [3.862, 6.158, 13.258], [4.348, 9.179, 10.82], [9.591, 7.567, 11.153], [4.221, 3.677, 14.429], [9.32, 8.074, 6.761], [2.61, 7.685, 8.846], [4.846, 8.746, 6.517], [6.202, 2.205, 7.776], [6.778, 5.261, 6.978], [9.822, 8.371, 12.538], [9.443, 6.507, 7.132], [5.958, 4.683, 12.311], [2.436, 7.671, 14.882], [1.699, 2.822, 7.968], [9.465, 6.393, 8.764], [7.808, 2.2, 5.726], [9.402, 6.138, 10.358], [5.557, 7.022, 11.379], [3.26, 8.761, 6.294], [0.011, 5.094, 10.819], [5.09, 1.649, 5.461], [9.194, 1.832, 6.502], [2.74, 1.62, 10.014], [4.622, 9.88, 12.291], [9.324, 9.931, 8.655], [8.305, 3.412, 11.924], [3.969, 6.852, 9.16], [2.619, 8.9, 7.771], [6.53, 4.688, 8.478], [0.009, 1.238, 10.307], [3.172, 6.204, 14.736], [3.077, 2.262, 8.604], [6.088, 8.315, 7.423], [6.265, 6.781, 6.933], [7.103, 4.258, 11.242], [7.882, 5.556, 10.663], [3.602, 1.123, 5.946], [2.0, 5.012, 14.698], [8.343, 5.433, 6.633], [1.749, 6.509, 8.134], [9.513, 7.383, 13.814], [8.104, 4.09, 19.265], [5.746, 3.326, 8.855], [9.199, 0.885, 9.414], [4.941, 7.798, 10.132], [5.972, 8.356, 9.056], [3.092, 10.142, 5.443], [4.138, 3.494, 8.704], [9.926, 1.473, 19.632], [0.309, 7.793, 22.533], [0.358, 9.544, 24.488], [3.482, 0.264, 20.011], [1.724, 9.543, 23.013], [6.527, 9.637, 20.837], [5.918, 0.613, 18.492], [6.973, 2.536, 23.032], [0.604, 5.972, 18.217], [5.561, 0.791, 22.543], [4.39, 6.406, 18.06], [1.872, 2.595, 20.917], [9.564, 4.287, 24.124], [4.242, 5.994, 15.972], [8.416, 9.54, 24.553], [6.084, 4.14, 20.12], [8.164, 1.789, 17.224], [8.084, 4.286, 22.745], [0.835, 9.812, 15.377], [6.972, 6.037, 23.031], [3.159, 9.541, 24.547], [8.418, 6.04, 24.553], [1.723, 2.542, 23.01], [1.413, 9.501, 20.894], [2.691, 8.99, 19.396], [7.988, 6.476, 16.075], [1.59, 5.796, 20.873], [6.976, 9.538, 23.027], [0.432, 4.126, 19.286], [3.098, 2.211, 17.573], [5.602, 2.536, 24.504], [5.557, 4.286, 22.545], [1.722, 6.043, 23.013], [2.839, 7.793, 22.729], [6.39, 7.264, 18.488], [8.087, 7.788, 22.74], [9.563, 7.789, 24.123], [2.685, 4.342, 20.091], [9.341, 6.491, 19.156], [5.558, 7.782, 22.544], [8.417, 2.536, 24.557], [9.565, 0.789, 24.122], [5.603, 6.034, 24.504], [1.096, 0.884, 20.343], [0.307, 4.291, 22.532], [5.278, 1.009, 20.428], [5.742, 2.058, 15.987], [5.999, 4.791, 17.826], [0.36, 2.542, 24.489], [7.843, 5.851, 17.948], [7.053, 5.964, 20.905], [4.306, 4.29, 24.125], [5.602, 9.538, 24.494], [2.419, 9.563, 14.039], [2.597, 5.329, 18.26], [2.841, 0.79, 22.727], [4.481, 5.415, 19.963], [4.306, 7.789, 24.125], [4.214, 7.86, 19.898], [0.493, 6.782, 16.389], [9.621, 2.866, 18.246], [2.837, 4.295, 22.729], [0.359, 6.04, 24.49], [1.537, 8.5, 16.68], [0.312, 0.796, 22.531], [4.307, 0.789, 24.124], [9.609, 4.685, 17.111], [4.43, 8.944, 13.577], [8.089, 0.788, 22.737], [6.064, 7.777, 20.444], [3.16, 2.541, 24.54], [3.16, 6.043, 24.545], [2.071, 1.271, 16.585], [6.325, 6.578, 13.958], [1.708, 10.354, 18.05], [4.463, 2.883, 20.055], [3.173, 10.472, 15.717], [10.144, 3.371, 13.616], [0.529, 3.205, 11.475], [2.276, 3.355, 12.574], [0.411, 1.97, 17.01], [1.104, 7.881, 18.629], [1.804, 10.31, 10.688], [9.556, 5.076, 20.811], [6.998, 9.892, 15.978], [7.552, 8.115, 14.692], [7.861, 3.83, 14.604], [3.18, 0.213, 12.458], [5.868, 4.339, 15.467], [0.727, 9.229, 12.606], [6.673, 0.898, 16.894], [3.392, 8.118, 17.512], [6.788, 2.427, 20.933], [2.062, 2.291, 15.0], [9.856, 5.366, 15.01]]}, "structure_after_r2SCAN": {"cell_angstrom": [10.5, 10.5, 30.0], "elements": "O Si Si O O Si Si O O Si O O O O O O Si Si O O O O O Si O O O O O Si O O Si Si Si O O O O O Si O Si O O Si O Si O O O O O O Si Si Si O Si O Si O O O O O Si Si Si O O O O O O O Hf O O Hf Hf O Hf O Hf O O Hf O O O Hf O O Hf O Hf O O Hf O O O O Hf O O O Hf Hf O O O Hf O Hf O Hf O O O Hf O Hf O Hf O O O Hf O O Hf O O Hf O Hf O O O Hf O O W O O O O O Y O O O Y Y O Y O O Y O W O O O Y", "tags": "01110110100100100000110011110000010110001101001101000110001101001101100012212112121121211212222111121122221221122221211121122112121112212211212211111111111111111111111", "positions_angstrom": [[3.617, 1.126, 7.577], [8.762, 2.734, 13.31], [7.814, 0.101, 12.132], [8.059, 0.58, 10.594], [2.63, 7.328, 5.75], [5.469, 6.0, 12.64], [2.698, 3.092, 14.048], [6.095, 4.151, 5.987], [8.585, 9.208, 12.624], [1.507, 3.139, 6.373], [9.418, 0.23, 6.204], [1.925, 8.323, 10.119], [2.141, 4.634, 6.134], [0.182, 6.115, 6.196], [6.371, 3.066, 10.301], [10.441, 2.784, 6.041], [6.279, 2.517, 6.178], [1.749, 6.162, 6.526], [7.219, 9.412, 7.056], [8.988, 1.961, 8.127], [6.21, -0.123, 12.331], [8.342, 1.161, 13.259], [2.459, 2.173, 5.476], [8.832, 9.543, 7.157], [3.914, 5.9, 13.074], [4.401, 9.066, 10.874], [9.752, 7.461, 11.127], [4.259, 3.272, 14.151], [9.32, 8.074, 6.761], [2.61, 7.685, 8.846], [4.846, 8.746, 6.517], [6.202, 2.205, 7.776], [6.778, 5.261, 6.978], [9.967, 8.217, 12.533], [9.443, 6.507, 7.132], [6.1, 4.529, 12.3], [2.521, 7.338, 14.793], [1.699, 2.822, 7.968], [9.465, 6.393, 8.764], [7.808, 2.2, 5.726], [9.515, 6.051, 10.332], [5.649, 6.862, 11.287], [3.26, 8.761, 6.294], [0.148, 5.009, 10.72], [5.09, 1.649, 5.461], [9.194, 1.832, 6.502], [2.706, 1.644, 10.019], [4.734, 9.708, 12.353], [9.324, 9.931, 8.655], [8.412, 3.199, 11.779], [3.969, 6.852, 9.16], [2.619, 8.9, 7.771], [6.53, 4.688, 8.478], [0.027, 1.147, 10.299], [3.209, 5.854, 14.548], [3.077, 2.262, 8.604], [6.088, 8.315, 7.423], [6.265, 6.781, 6.933], [7.229, 4.124, 11.198], [8.011, 5.445, 10.688], [3.602, 1.123, 5.946], [2.054, 4.652, 14.463], [8.343, 5.433, 6.633], [1.749, 6.509, 8.134], [9.691, 7.171, 13.759], [8.108, 3.394, 19.039], [5.746, 3.326, 8.855], [9.197, 0.857, 9.415], [4.98, 7.727, 10.123], [5.972, 8.356, 9.056], [3.092, 10.142, 5.443], [4.138, 3.494, 8.704], [9.887, 0.812, 19.449], [0.585, 6.96, 22.406], [0.633, 8.711, 24.36], [4.126, -0.885, 19.932], [1.999, 8.709, 22.885], [6.884, 8.811, 20.712], [6.224, 0.18, 18.275], [7.248, 1.702, 22.904], [0.776, 5.314, 18.075], [5.837, -0.043, 22.415], [4.579, 5.653, 17.828], [1.992, 1.693, 20.717], [9.84, 3.453, 23.996], [4.274, 5.56, 15.735], [8.692, 8.707, 24.426], [6.275, 3.315, 20.256], [8.247, 1.414, 16.737], [8.359, 3.452, 22.617], [1.145, 9.525, 15.581], [7.248, 5.203, 22.904], [3.435, 8.707, 24.42], [8.694, 5.207, 24.426], [1.999, 1.708, 22.883], [1.68, 8.789, 20.797], [2.986, 8.127, 19.422], [8.296, 6.143, 15.983], [1.801, 4.822, 20.631], [7.251, 8.704, 22.899], [0.568, 3.348, 19.015], [2.814, 1.843, 17.931], [5.878, 1.703, 24.376], [5.832, 3.452, 22.417], [1.998, 5.209, 22.885], [3.114, 6.96, 22.601], [6.606, 6.61, 18.376], [8.363, 6.954, 22.612], [9.838, 6.955, 23.995], [2.863, 3.316, 19.643], [9.516, 5.729, 19.076], [5.834, 6.948, 22.417], [8.693, 1.702, 24.429], [9.84, -0.044, 23.994], [5.879, 5.201, 24.376], [1.052, 0.081, 20.12], [0.583, 3.458, 22.404], [5.702, 0.153, 20.305], [5.705, 1.754, 15.819], [6.186, 4.403, 17.181], [0.635, 1.708, 24.361], [8.003, 5.215, 17.733], [7.16, 5.194, 20.806], [4.581, 3.456, 23.998], [5.878, 8.705, 24.367], [2.601, 9.294, 14.11], [2.73, 4.678, 17.987], [3.116, -0.043, 22.599], [4.701, 4.32, 19.463], [4.581, 6.956, 23.998], [4.375, 6.763, 19.809], [0.696, 6.272, 16.311], [9.619, 2.223, 18.062], [3.112, 3.461, 22.602], [0.634, 5.207, 24.362], [1.71, 7.963, 16.736], [0.587, -0.038, 22.404], [4.583, -0.045, 23.996], [9.753, 4.101, 16.923], [4.532, 8.672, 13.563], [8.365, -0.045, 22.609], [6.258, 6.993, 20.307], [3.436, 1.708, 24.412], [3.436, 5.21, 24.417], [2.137, 0.816, 16.654], [6.357, 6.389, 13.913], [1.868, 9.811, 18.204], [4.707, 1.957, 20.156], [3.427, 10.244, 15.778], [10.301, 3.176, 13.429], [0.721, 3.079, 11.252], [2.234, 2.681, 12.591], [0.38, 1.194, 16.866], [1.264, 7.218, 18.59], [1.886, 10.285, 10.826], [9.936, 4.292, 20.66], [6.977, 9.577, 15.635], [7.737, 7.758, 14.685], [8.037, 3.629, 14.426], [3.321, 0.051, 12.582], [5.954, 4.02, 15.037], [0.854, 9.095, 12.681], [6.705, 0.561, 16.595], [3.558, 7.535, 17.457], [7.164, 1.612, 20.836], [2.184, 2.026, 15.218], [10.019, 5.025, 14.874]]}, "run_times": ["melt and quench of 2 cells with the learned potential PET-MAD, 64 runs (167 atoms): 2,083 to 6,681 s each on 4 vCPUs (AMD EPYC, Intel Xeon).", "r²SCAN relaxation, 128 runs (167 atoms): 107 to 625 s each on 16 vCPUs (AMD EPYC, Intel Xeon).", "HSE06 single point, 4 runs (167 atoms): 434 to 575 s each on 16 vCPUs (AMD EPYC)."]}